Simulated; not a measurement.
{"material": "AlP₀.₅₆₂₅Sb₀.₄₃₇₅/Zn₀.₁₈₇₅Cd₀.₈₁₂₅Se on InP(110)", "family": "junctions between semiconductors of different families", "design": {"substrate": "InP", "face": "110", "first": "AlP0.5625Sb0.4375", "second": "Zn0.1875Cd0.8125Se"}, "junction": "AlP₀.₅₆₂₅Sb₀.₄₃₇₅/Zn₀.₁₈₇₅Cd₀.₈₁₂₅Se on InP(110)", "substrate": "InP", "face": "110", "method": "VASP 6.6.1, with our DFT code for an unfolding. Each layer is strained to the substrate's lattice and relaxed in r²SCAN+rVV10. Its band edges are HSE06's, plus the shift that spin–orbit coupling gives the valence edge in r²SCAN. A superlattice of the two, relaxed in r²SCAN, lines them up. An alloy's conduction edge is the centre of its lowest unfolded valley. In the first layer, high levels have a lower weight in that centre, which falls to nothing between 1.2 and 1.6 eV above the mean energy of the lower half of the valley's weight. In both layers, the small cell gives only each valley's mean over its equivalent points, which is split as the same strain splits it in the parent crystals, by their HSE06 runs. A parent with no gap, or with no run under this sign of strain, takes a similar crystal's splitting. An alloy's valence edge comes from the centre of its cell's three top levels, split again by the standard three-band formula, with its parents' calculated splitting under this strain and the cell's own strength of spin–orbit coupling. In the first layer, our DFT code unfolded the small cell's top levels in HSE06, to see which belong to Γ. In the first layer, the highest three do.", "check_against_measurements": {"summary": "Against 14 measured junctions between families, the barrier for holes missed by 0.38 eV on average and by up to 0.75. Ten have germanium or its tin alloy as one side, six of them from one laboratory, and all ten steps came out too large in size. Only two join a III–V to a II–VI, and both came out about 0.2 eV too small. The other two, with silicon and copper chloride, came out 0.6 eV too small, and silicon-rich layers were left out of these rules after that was seen. Ten were measured on (001), where the offset depends on the interface's make-up, and all were calculated on (110). Barriers for electrons missed by 0.34 on average, their changes were no better than predicting none, and the gaps weren't scored.", "properties": {"barrier for holes": {"bar": "missed, with values 0.38 eV off on average against a bar of 0.34, though its error in a change is 0.17 where predicting no change has 0.49", "least_change_taken_as_resolved": "0.65 eV"}}, "failed": {"barrier for electrons": "an error in a change of 0.34 eV, against a bar of 0.17 and 0.33 for predicting no change"}}, "limits": "The atoms are at rest and the interfaces abrupt. Each layer is taken as coherent and uniform, whether or not it could be grown so. This method's gaps are mostly too small, by up to about 0.3 eV in cubic III–V compounds, 0.5 in cubic II–VI ones and 0.9 in ZnO, so it can close a narrow gap that is really open. Real interfaces between families mix and dope each other, which is left out. Against the centre of the top levels in cells of 256 atoms, in r²SCAN without spin–orbit coupling, an alloy's valence edge was mostly within 0.04 eV, but up to 0.12 too low in alloys of very unlike anions, whose highest, partly localised level lay up to 0.18 above it. The small cell also mixes the valleys, so the conduction edge can lie 0.3 eV or more above the cell's lowest level, and is then uncertain by about 0.1. The check against measurements was made without the lower weight of high levels or the parents' splitting of the valleys, so it doesn't test those steps.", "definition": "A barrier is the step in energy that a carrier meets in passing from the first layer into the second, as the mean of the superlattice's two interfaces. For electrons it is the second layer's conduction edge less the first's, and for holes the first layer's valence edge less the second's.", "barriers_eV": {"HSE06": {"electrons": -0.781, "holes": 0.829}, "HSE06 with spin–orbit coupling": {"electrons": -0.781, "holes": 0.798}}, "alignment_as_calculated": "of type II, with electrons in the second layer and holes in the first, whose edges lie 0.66 eV apart", "first_layer": {"material": "AlP0.5625Sb0.4375", "cell": "one special quasirandom structure of 32 atoms", "unstrained_a_by_Vegards_law_A": 5.77, "mean_strain_in_plane_percent": 1.99, "strain_along_growth_axis_percent": -1.17, "mean_tensile_stress_in_plane_GPa": 3.3, "mean_bond_lengths_A": {"Al–P": 2.431, "Al–Sb": 2.652}, "band_gap_eV": {"HSE06": 1.507, "HSE06 with spin–orbit coupling": 1.443}, "HSE06_valleys_above_conduction_edge_eV": {"X": [0.0, 0.0, 0.0], "Δ": [0.1, 0.1, 0.13], "L": [0.52, 0.52, 0.77, 0.77], "Γ": [0.74]}, "splitting_of_top_two_valence_bands_from_its_parents_under_this_strain_eV": 0.182, "small_cells_own_highest_level_above_the_valence_edge_eV": 0.093, "structure_before_relaxing": {"cell_A": [[8.323, 0.0, 0.0], [0.0, 11.77, 0.0], [0.0, 0.0, 8.064]], "symbols": ["Al", "P", "Al", "P", "Al", "Sb", "Al", "P", "Al", "P", "Al", "P", "Al", "Sb", "Al", "Sb", "Al", "P", "Al", "P", "Al", "P", "Al", "Sb", "Al", "P", "Al", "Sb", "Al", "Sb", "Al", "Sb"], "positions_A": [[0.0, 0.0, 1.008], [0.0, 1.471, 3.024], [2.081, 2.942, 3.024], [2.081, 4.414, 1.008], [0.0, 0.0, 5.04], [0.0, 1.471, 7.056], [2.081, 2.942, 7.056], [2.081, 4.414, 5.04], [0.0, 5.885, 1.008], [0.0, 7.356, 3.024], [2.081, 8.828, 3.024], [2.081, 10.299, 1.008], [0.0, 5.885, 5.04], [0.0, 7.356, 7.056], [2.081, 8.828, 7.056], [2.081, 10.299, 5.04], [4.161, 0.0, 1.008], [4.161, 1.471, 3.024], [6.242, 2.942, 3.024], [6.242, 4.414, 1.008], [4.161, 0.0, 5.04], [4.161, 1.471, 7.056], [6.242, 2.942, 7.056], [6.242, 4.414, 5.04], [4.161, 5.885, 1.008], [4.161, 7.356, 3.024], [6.242, 8.828, 3.024], [6.242, 10.299, 1.008], [4.161, 5.885, 5.04], [4.161, 7.356, 7.056], [6.242, 8.828, 7.056], [6.242, 10.299, 5.04]]}, "structure_after_relaxing": {"cell_A": [[8.323, 0.0, 0.0], [0.0, 11.77, 0.0], [0.0, 0.0, 8.065]], "symbols": ["Al", "P", "Al", "P", "Al", "Sb", "Al", "P", "Al", "P", "Al", "P", "Al", "Sb", "Al", "Sb", "Al", "P", "Al", "P", "Al", "P", "Al", "Sb", "Al", "P", "Al", "Sb", "Al", "Sb", "Al", "Sb"], "positions_A": [[0.167, -0.01, 1.171], [0.049, 1.577, 2.953], [2.094, 2.942, 3.002], [2.104, 4.381, 1.069], [0.0, 0.154, 4.851], [0.029, 1.554, 7.096], [2.2, 3.101, 7.064], [2.11, 4.372, 4.964], [0.01, 5.686, 1.138], [0.053, 7.264, 2.966], [2.106, 8.689, 2.886], [2.118, 10.357, 1.124], [0.181, 5.827, 4.889], [0.067, 7.289, 7.094], [2.084, 8.994, 7.247], [2.105, 10.349, 4.982], [4.012, 0.119, 1.05], [4.118, 1.57, 2.98], [6.236, 2.805, 2.887], [6.214, 4.38, 1.096], [4.146, 0.277, 5.022], [4.099, 1.573, 7.116], [6.087, 2.964, 7.236], [6.227, 4.396, 4.999], [4.15, 5.709, 1.16], [4.11, 7.275, 2.961], [6.222, 8.526, 3.004], [6.224, 10.347, 1.083], [3.994, 5.857, 4.866], [4.104, 7.291, 7.093], [6.249, 8.813, 7.043], [6.206, 10.353, 4.939]]}}, "second_layer": {"material": "Zn0.1875Cd0.8125Se", "cell": "one special quasirandom structure of 32 atoms", "unstrained_a_by_Vegards_law_A": 6.028, "mean_strain_in_plane_percent": -2.37, "strain_along_growth_axis_percent": 2.46, "mean_tensile_stress_in_plane_GPa": -1.8, "mean_bond_lengths_A": {"Cd–Se": 2.627, "Zn–Se": 2.453}, "band_gap_eV": {"HSE06": 1.555, "HSE06 with spin–orbit coupling": 1.46}, "HSE06_valleys_above_conduction_edge_eV": {"Γ": [0.0], "L": [1.93, 1.93, 1.57, 1.57], "X": [2.26, 2.26, 2.0], "Δ": [2.36, 2.36, 2.11]}, "splitting_of_top_two_valence_bands_from_its_parents_under_this_strain_eV": 0.12, "small_cells_own_highest_level_above_the_valence_edge_eV": 0.001, "structure_before_relaxing": {"cell_A": [[8.323, 0.0, 0.0], [0.0, 11.77, 0.0], [0.0, 0.0, 8.649]], "symbols": ["Zn", "Se", "Cd", "Se", "Cd", "Se", "Cd", "Se", "Zn", "Se", "Cd", "Se", "Cd", "Se", "Cd", "Se", "Cd", "Se", "Cd", "Se", "Cd", "Se", "Cd", "Se", "Zn", "Se", "Cd", "Se", "Cd", "Se", "Cd", "Se"], "positions_A": [[0.0, 0.0, 1.081], [0.0, 1.471, 3.243], [2.081, 2.942, 3.243], [2.081, 4.414, 1.081], [0.0, 0.0, 5.405], [0.0, 1.471, 7.568], [2.081, 2.942, 7.568], [2.081, 4.414, 5.405], [0.0, 5.885, 1.081], [0.0, 7.356, 3.243], [2.081, 8.828, 3.243], [2.081, 10.299, 1.081], [0.0, 5.885, 5.405], [0.0, 7.356, 7.568], [2.081, 8.828, 7.568], [2.081, 10.299, 5.405], [4.161, 0.0, 1.081], [4.161, 1.471, 3.243], [6.242, 2.942, 3.243], [6.242, 4.414, 1.081], [4.161, 0.0, 5.405], [4.161, 1.471, 7.568], [6.242, 2.942, 7.568], [6.242, 4.414, 5.405], [4.161, 5.885, 1.081], [4.161, 7.356, 3.243], [6.242, 8.828, 3.243], [6.242, 10.299, 1.081], [4.161, 5.885, 5.405], [4.161, 7.356, 7.568], [6.242, 8.828, 7.568], [6.242, 10.299, 5.405]]}, "structure_after_relaxing": {"cell_A": [[8.323, 0.0, 0.0], [0.0, 11.77, 0.0], [0.0, 0.0, 8.734]], "symbols": ["Zn", "Se", "Cd", "Se", "Cd", "Se", "Cd", "Se", "Zn", "Se", "Cd", "Se", "Cd", "Se", "Cd", "Se", "Cd", "Se", "Cd", "Se", "Cd", "Se", "Cd", "Se", "Zn", "Se", "Cd", "Se", "Cd", "Se", "Cd", "Se"], "positions_A": [[0.0, 0.021, 1.09], [0.0, 1.362, 3.148], [2.043, 3.012, 3.205], [2.081, 4.58, 1.092], [-0.0, 0.044, 5.458], [-0.0, 1.363, 7.768], [2.044, 3.012, 7.713], [2.07, 4.358, 5.459], [-0.0, 5.893, 1.092], [-0.0, 7.219, 3.15], [2.066, 8.826, 3.211], [1.976, 10.372, 1.092], [-0.0, 5.947, 5.459], [-0.0, 7.219, 7.768], [2.066, 8.827, 7.707], [2.075, 10.196, 5.459], [4.161, 0.043, 1.093], [4.161, 1.477, 3.277], [6.279, 3.012, 3.205], [6.242, 4.58, 1.092], [4.161, 0.019, 5.46], [4.161, 1.477, 7.642], [6.279, 3.012, 7.713], [6.252, 4.358, 5.459], [4.161, 5.901, 1.091], [4.161, 7.246, 3.147], [6.257, 8.826, 3.211], [6.347, 10.372, 1.092], [4.161, 5.939, 5.458], [4.161, 7.246, 7.77], [6.256, 8.827, 7.707], [6.247, 10.196, 5.459]]}}, "superlattice_before_relaxing": {"cell_A": [[8.323, 0.0, 0.0], [0.0, 11.77, 0.0], [0.0, 0.0, 33.598]], "symbols": ["Al", "P", "Al", "P", "Al", "Sb", "Al", "P", "Al", "P", "Al", "P", "Al", "Sb", "Al", "Sb", "Al", "P", "Al", "P", "Al", "P", "Al", "Sb", "Al", "P", "Al", "Sb", "Al", "Sb", "Al", "Sb", "Al", "P", "Al", "P", "Al", "Sb", "Al", "P", "Al", "P", "Al", "P", "Al", "Sb", "Al", "Sb", "Al", "P", "Al", "P", "Al", "P", "Al", "Sb", "Al", "P", "Al", "Sb", "Al", "Sb", "Al", "Sb", "Zn", "Se", "Cd", "Se", "Cd", "Se", "Cd", "Se", "Zn", "Se", "Cd", "Se", "Cd", "Se", "Cd", "Se", "Cd", "Se", "Cd", "Se", "Cd", "Se", "Cd", "Se", "Zn", "Se", "Cd", "Se", "Cd", "Se", "Cd", "Se", "Zn", "Se", "Cd", "Se", "Cd", "Se", "Cd", "Se", "Zn", "Se", "Cd", "Se", "Cd", "Se", "Cd", "Se", "Cd", "Se", "Cd", "Se", "Cd", "Se", "Cd", "Se", "Zn", "Se", "Cd", "Se", "Cd", "Se", "Cd", "Se"], "positions_A": [[0.167, 11.76, 1.171], [0.049, 1.577, 2.953], [2.094, 2.942, 3.002], [2.104, 4.381, 1.069], [0.0, 0.154, 4.851], [0.029, 1.554, 7.096], [2.2, 3.101, 7.064], [2.11, 4.372, 4.964], [0.01, 5.686, 1.138], [0.053, 7.264, 2.966], [2.106, 8.689, 2.886], [2.118, 10.357, 1.124], [0.181, 5.827, 4.889], [0.067, 7.289, 7.094], [2.084, 8.994, 7.247], [2.105, 10.349, 4.982], [4.012, 0.119, 1.05], [4.118, 1.57, 2.98], [6.236, 2.805, 2.887], [6.214, 4.38, 1.096], [4.146, 0.277, 5.022], [4.099, 1.573, 7.116], [6.087, 2.964, 7.236], [6.227, 4.396, 4.999], [4.15, 5.709, 1.16], [4.11, 7.275, 2.961], [6.222, 8.526, 3.004], [6.224, 10.347, 1.083], [3.994, 5.857, 4.866], [4.104, 7.291, 7.093], [6.249, 8.813, 7.043], [6.206, 10.353, 4.939], [0.167, 11.76, 9.235], [0.049, 1.577, 11.018], [2.094, 2.942, 11.066], [2.104, 4.381, 9.134], [0.0, 0.154, 12.916], [0.029, 1.554, 15.161], [2.2, 3.101, 15.129], [2.11, 4.372, 13.029], [0.01, 5.686, 9.203], [0.053, 7.264, 11.03], [2.106, 8.689, 10.951], [2.118, 10.357, 9.188], [0.181, 5.827, 12.954], [0.067, 7.289, 15.158], [2.084, 8.994, 15.312], [2.105, 10.349, 13.047], [4.012, 0.119, 9.114], [4.118, 1.57, 11.045], [6.236, 2.805, 10.952], [6.214, 4.38, 9.161], [4.146, 0.277, 13.087], [4.099, 1.573, 15.181], [6.087, 2.964, 15.301], [6.227, 4.396, 13.064], [4.15, 5.709, 9.224], [4.11, 7.275, 11.025], [6.222, 8.526, 11.069], [6.224, 10.347, 9.148], [3.994, 5.857, 12.931], [4.104, 7.291, 15.157], [6.249, 8.813, 15.108], [6.206, 10.353, 13.004], [0.0, 0.021, 17.219], [0.0, 1.362, 19.277], [2.043, 3.012, 19.335], [2.081, 4.58, 17.221], [0.0, 0.044, 21.587], [0.0, 1.363, 23.897], [2.044, 3.012, 23.842], [2.07, 4.358, 21.588], [8.323, 5.893, 17.221], [0.0, 7.219, 19.28], [2.066, 8.826, 19.34], [1.976, 10.372, 17.221], [0.0, 5.947, 21.588], [0.0, 7.219, 23.897], [2.066, 8.827, 23.836], [2.075, 10.196, 21.588], [4.161, 0.043, 17.222], [4.161, 1.477, 19.407], [6.279, 3.012, 19.335], [6.242, 4.58, 17.221], [4.161, 0.019, 21.589], [4.161, 1.477, 23.771], [6.279, 3.012, 23.842], [6.252, 4.358, 21.588], [4.161, 5.901, 17.22], [4.161, 7.246, 19.276], [6.257, 8.826, 19.34], [6.347, 10.372, 17.221], [4.161, 5.939, 21.587], [4.161, 7.246, 23.899], [6.256, 8.827, 23.837], [6.247, 10.196, 21.588], [0.0, 0.021, 25.954], [0.0, 1.362, 28.012], [2.043, 3.012, 28.069], [2.081, 4.58, 25.955], [0.0, 0.044, 30.321], [0.0, 1.363, 32.631], [2.044, 3.012, 32.577], [2.07, 4.358, 30.323], [8.323, 5.893, 25.955], [0.0, 7.219, 28.014], [2.066, 8.826, 28.075], [1.976, 10.372, 25.956], [0.0, 5.947, 30.323], [0.0, 7.219, 32.631], [2.066, 8.827, 32.571], [2.075, 10.196, 30.323], [4.161, 0.043, 25.956], [4.161, 1.477, 28.141], [6.279, 3.012, 28.069], [6.242, 4.58, 25.955], [4.161, 0.019, 30.323], [4.161, 1.477, 32.505], [6.279, 3.012, 32.577], [6.252, 4.358, 30.323], [4.161, 5.901, 25.954], [4.161, 7.246, 28.01], [6.257, 8.826, 28.075], [6.347, 10.372, 25.956], [4.161, 5.939, 30.322], [4.161, 7.246, 32.633], [6.256, 8.827, 32.571], [6.247, 10.196, 30.323]]}, "superlattice_after_relaxing": {"cell_A": [[8.323, 0.0, 0.0], [0.0, 11.77, 0.0], [0.0, 0.0, 33.598]], "symbols": ["Al", "P", "Al", "P", "Al", "Sb", "Al", "P", "Al", "P", "Al", "P", "Al", "Sb", "Al", "Sb", "Al", "P", "Al", "P", "Al", "P", "Al", "Sb", "Al", "P", "Al", "Sb", "Al", "Sb", "Al", "Sb", "Al", "P", "Al", "P", "Al", "Sb", "Al", "P", "Al", "P", "Al", "P", "Al", "Sb", "Al", "Sb", "Al", "P", "Al", "P", "Al", "P", "Al", "Sb", "Al", "P", "Al", "Sb", "Al", "Sb", "Al", "Sb", "Zn", "Se", "Cd", "Se", "Cd", "Se", "Cd", "Se", "Zn", "Se", "Cd", "Se", "Cd", "Se", "Cd", "Se", "Cd", "Se", "Cd", "Se", "Cd", "Se", "Cd", "Se", "Zn", "Se", "Cd", "Se", "Cd", "Se", "Cd", "Se", "Zn", "Se", "Cd", "Se", "Cd", "Se", "Cd", "Se", "Zn", "Se", "Cd", "Se", "Cd", "Se", "Cd", "Se", "Cd", "Se", "Cd", "Se", "Cd", "Se", "Cd", "Se", "Zn", "Se", "Cd", "Se", "Cd", "Se", "Cd", "Se"], "positions_A": [[0.144, 11.865, 1.116], [0.046, 1.723, 2.875], [2.09, 3.099, 3.033], [2.082, 4.599, 1.193], [-0.001, 0.305, 4.796], [0.027, 1.698, 7.058], [2.198, 3.251, 7.067], [2.113, 4.52, 4.986], [0.007, 5.858, 1.141], [0.052, 7.43, 2.955], [2.091, 8.842, 2.902], [2.081, 10.466, 1.146], [0.181, 5.966, 4.865], [0.064, 7.442, 7.065], [2.081, 9.143, 7.237], [2.109, 10.51, 4.985], [4.025, 0.085, 1.204], [4.123, 1.717, 2.978], [6.24, 2.973, 2.871], [6.245, 4.59, 1.127], [4.152, 0.437, 5.02], [4.101, 1.728, 7.098], [6.09, 3.115, 7.223], [6.226, 4.542, 4.992], [4.158, 5.85, 1.112], [4.111, 7.435, 2.904], [6.232, 8.671, 3.008], [6.248, 10.415, 1.049], [3.996, 6.006, 4.822], [4.106, 7.445, 7.059], [6.25, 8.97, 7.053], [6.205, 10.506, 4.94], [0.165, 11.911, 9.209], [0.048, 1.721, 11.001], [2.09, 3.1, 11.037], [2.1, 4.542, 9.118], [-0.006, 0.289, 12.901], [0.013, 1.628, 15.175], [2.173, 3.165, 14.975], [2.095, 4.552, 12.987], [0.007, 5.847, 9.18], [0.053, 7.43, 11.003], [2.106, 8.846, 10.939], [2.117, 10.508, 9.173], [0.166, 6.007, 12.923], [0.019, 7.397, 15.167], [2.059, 9.013, 15.244], [2.103, 10.488, 13.044], [4.011, 0.266, 9.071], [4.114, 1.724, 10.975], [6.236, 2.955, 10.92], [6.216, 4.536, 9.138], [4.152, 0.407, 12.976], [4.124, 1.783, 14.946], [6.117, 3.059, 15.16], [6.238, 4.573, 13.007], [4.151, 5.868, 9.204], [4.107, 7.426, 11.018], [6.219, 8.674, 11.105], [6.221, 10.495, 9.175], [4.004, 6.026, 12.943], [4.135, 7.433, 15.199], [6.256, 8.975, 15.228], [6.208, 10.482, 13.076], [0.006, -0.002, 17.191], [-0.003, 1.201, 19.343], [2.062, 2.82, 19.271], [2.106, 4.396, 17.109], [0.004, -0.126, 21.639], [0.01, 1.209, 23.929], [2.06, 2.853, 23.813], [2.065, 4.178, 21.539], [8.312, 5.77, 17.161], [-0.008, 7.04, 19.277], [2.067, 8.654, 19.321], [2.025, 10.337, 17.257], [0.005, 5.789, 21.604], [0.008, 7.045, 23.923], [2.068, 8.668, 23.857], [2.07, 10.013, 21.589], [4.141, 0.198, 16.911], [4.158, 1.263, 19.343], [6.254, 2.82, 19.357], [6.19, 4.393, 17.207], [4.155, -0.159, 21.564], [4.162, 1.289, 23.772], [6.272, 2.84, 23.855], [6.256, 4.192, 21.598], [4.143, 5.837, 17.223], [4.157, 7.069, 19.343], [6.244, 8.666, 19.302], [6.287, 10.336, 17.229], [4.154, 5.756, 21.647], [4.162, 7.082, 23.937], [6.262, 8.655, 23.814], [6.251, 10.025, 21.566], [0.012, -0.135, 25.982], [0.002, 1.203, 28.036], [2.06, 2.832, 28.086], [2.09, 4.395, 25.962], [0.014, -0.122, 30.345], [0.042, 1.326, 32.608], [2.074, 3.064, 32.792], [2.079, 4.142, 30.371], [8.334, 5.719, 25.988], [0.006, 7.04, 28.057], [2.069, 8.664, 28.118], [1.983, 10.205, 25.989], [0.017, 5.74, 30.362], [0.057, 7.121, 32.649], [2.091, 8.893, 32.768], [2.086, 10.031, 30.377], [4.164, -0.105, 26.0], [4.168, 1.288, 28.223], [6.272, 2.845, 28.109], [6.245, 4.404, 25.983], [4.156, -0.12, 30.466], [4.126, 1.343, 32.706], [6.254, 2.991, 32.771], [6.253, 4.161, 30.39], [4.163, 5.732, 25.984], [4.166, 7.081, 28.033], [6.266, 8.663, 28.027], [6.354, 10.219, 25.923], [4.155, 5.728, 30.311], [4.109, 7.103, 32.613], [6.238, 8.716, 32.522], [6.242, 10.057, 30.255]]}, "run_times": ["HSE06 levels of the 32-atom cell in our DFT code (32 atoms): 14 s on 16 vCPUs (Intel Xeon)."]}